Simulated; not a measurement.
{"subject": "Segregation of Pd to the coincidence interface of Ir(111) with Ti-terminated TiN(111)", "series": ["Guests at the coincidence interface of Ir(111) with Ti-terminated TiN(111), in which the guest changes", "Pd at the interfaces of Ir (fcc), in which the other material or the faces that meet changes"], "method": "Plane-wave PAW r²SCAN, at a cutoff of 570 eV, with no spin–orbit coupling, zero-point energy or entropy. The periodic cell has 187 sites and one guest for every 1.02 nm² of the interface, 10.9 Å from its images. Its size is fixed, and its second interface, whose atoms are held, is 13.4 Å away across the Ir. The learned potential PET-MAD proposed forms at the interface from 27 starts. r²SCAN relaxed 10 of those forms, mostly the likeliest to be lowest. The perfect crystal, in a cell of 108 sites, was searched likewise. The starts had the guest both on sites and in holes, and an atom that it replaces goes to the perfect crystal. A guest beside a vacancy wasn't tried, and a large one may lie lower there. Nor was it tried on the sites of the TiN or inside that, where it may lie lower. Relaxations ran to 0.015 eV/Å, looser than the program's default, on 4 k-points with a Gaussian smearing of 0.25 eV. Each energy is a single point on 25 k-points, at a smearing of 0.15 eV, with a search for lower electronic states, extrapolated to no smearing. In those the program solves a few k-points and interpolates to the rest, which isn't its default, and the search's trials take a coarser mesh. The other cells' meshes are about as dense. The other methods are such single points on r²SCAN's lowest structures, scaled to their own volume of Ir: PBEsol (480 eV, lengths × 0.9959) and RPBE (480 eV, lengths × 1.011). Neighbours are an element's atoms up to 1.25 times as far as its nearest. A segregation energy is a form's energy less that of the guest's lowest form in the perfect crystal, so a negative one means that the interface binds it. Whether the guest would dissolve or precipitate isn't tested.", "known_errors": "In our tests on 6 cases at interfaces, twice the area moved the lowest segregation energy by 0.04 eV on average (8% of the mean size, and at most 0.11 eV), and the change in the work of separation by 0.07 eV on average (8% of the mean size, and at most 0.18 eV). Harder searches on other potentials found a form over 0.05 eV lower, in the bulk or at the interface, in none of 20 random cases, and on the faces in 4 of 20. None of those tests had a compound wire or SiO2. ", "lab_check": "Too few measurements could be compared to pass or fail our segregation energies at interfaces. Against the only one, a loosely measured enthalpy at Al's interface with Al₂O₃, r²SCAN bound the guest too weakly, by 57% of the measured size.", "clean_interface": {"method": "r²SCAN", "surface_cells_of_wire_and_partner": [16, 13], "angle_between_their_shortest_lattice_vectors_deg": 13.9, "wire_strain_percent": 0, "partner_principal_strains_percent": [0.8, 0.8], "wire_thickness_A": 13.4, "partner_thickness_A": 9.4, "wire_atoms_in_a_full_layer": 16, "wire_atoms_added_at_the_interface": 0, "wires_outer_layers": [{"atoms": 16, "spacing_from_the_partners_first_layer_A": 2.2}], "pairs_across_the_interface": {"Ir-N": {"shortest_A": 3.36}, "Ir-Ti": {"shortest_A": 2.41, "within_3.61_A": {"pairs_per_nm2": 46.9, "mean_A": 2.88}}}, "work_of_separation_J_m2": 5.85, "work_of_parting_one_layer_within_the_wire_J_m2": 3.65, "found_by": "learned potentials' searches over translations and the number of the wire's atoms, with the lowest forms relaxed in r²SCAN. The orientation and termination were chosen, and the interface was kept sharp."}, "in_the_perfect_crystal": [{"form": "in place of Ir", "r²SCAN": {"site_without_the_guest": {"neighbours": "12 Ir at a mean 2.72 Å", "Voronoi_volume_A3": 14.2}, "guest_to_neighbours_A": {"Ir": [2.74, 2.74, 2.74, 2.74, 2.74, 2.74, 2.74, 2.74, 2.74, 2.74, 2.74, 2.74]}, "guest_Voronoi_volume_A3": 14.5, "largest_move_of_the_host_A": 0.02, "guest_Bader_charge_e": 0.05, "guest_Hirshfeld_moment_muB": 0.0}, "PBEsol": {"guest_Hirshfeld_moment_muB": 0.0}, "RPBE": {"guest_Hirshfeld_moment_muB": 0.0}}], "at_the_interface": [{"form": "in place of Ir, 1.2 Å from the plane", "such_places_per_nm2": 2.93, "r²SCAN": {"site_without_the_guest": {"neighbours": "1 Ti at a mean 2.41 Å and 9 Ir at a mean 2.70 Å", "Voronoi_volume_A3": 14.5}, "guest_to_neighbours_A": {"Ti": [2.39], "Ir": [2.7, 2.71, 2.71, 2.72, 2.74, 2.74, 2.76, 2.77, 2.77]}, "guest_Voronoi_volume_A3": 14.9, "largest_move_of_the_host_A": 0.04, "guest_Bader_charge_e": -0.27, "guest_Hirshfeld_moment_muB": 0.0, "segregation_energy_eV": -0.25}, "PBEsol": {"guest_Hirshfeld_moment_muB": 0.0}, "RPBE": {"guest_Hirshfeld_moment_muB": 0.0}}, {"form": "in place of Ir, 1.1 Å from the plane (the roomiest site)", "such_places_per_nm2": 2.93, "r²SCAN": {"site_without_the_guest": {"neighbours": "2 Ti at a mean 2.67 Å, 9 Ir at a mean 2.74 Å and 3 N at a mean 3.92 Å", "Voronoi_volume_A3": 14.8}, "guest_to_neighbours_A": {"Ti": [2.54, 2.82], "Ir": [2.68, 2.73, 2.74, 2.77, 2.78, 2.79, 2.8, 2.8, 2.83], "N": [3.39, 4.07, 4.22]}, "guest_Voronoi_volume_A3": 15.1, "largest_move_of_the_host_A": 0.04, "guest_Bader_charge_e": -0.35, "guest_Hirshfeld_moment_muB": 0.0, "segregation_energy_eV": -0.21}}, {"form": "in place of Ir, 3.4 Å from the plane", "such_places_per_nm2": 2.93, "r²SCAN": {"site_without_the_guest": {"neighbours": "12 Ir at a mean 2.74 Å", "Voronoi_volume_A3": 14.5}, "guest_to_neighbours_A": {"Ir": [2.72, 2.73, 2.74, 2.74, 2.75, 2.75, 2.77, 2.77, 2.77, 2.78, 2.8, 2.83]}, "guest_Voronoi_volume_A3": 14.9, "largest_move_of_the_host_A": 0.06, "guest_Bader_charge_e": 0.03, "guest_Hirshfeld_moment_muB": 0.0, "segregation_energy_eV": -0.19}}, {"form": "in place of Ir, 3.4 Å from the plane", "such_places_per_nm2": 2.93, "r²SCAN": {"site_without_the_guest": {"neighbours": "12 Ir at a mean 2.73 Å", "Voronoi_volume_A3": 14.3}, "guest_to_neighbours_A": {"Ir": [2.71, 2.72, 2.72, 2.73, 2.73, 2.75, 2.75, 2.75, 2.76, 2.76, 2.81, 2.82]}, "guest_Voronoi_volume_A3": 14.7, "largest_move_of_the_host_A": 0.05, "guest_Bader_charge_e": 0.04, "guest_Hirshfeld_moment_muB": 0.0, "segregation_energy_eV": -0.19}}, {"form": "in place of Ir, 3.4 Å from the plane", "such_places_per_nm2": 2.93, "r²SCAN": {"site_without_the_guest": {"neighbours": "12 Ir at a mean 2.72 Å", "Voronoi_volume_A3": 14.3}, "guest_to_neighbours_A": {"Ir": [2.67, 2.69, 2.7, 2.73, 2.73, 2.74, 2.76, 2.76, 2.77, 2.78, 2.8, 2.83]}, "guest_Voronoi_volume_A3": 14.6, "largest_move_of_the_host_A": 0.04, "guest_Bader_charge_e": 0.04, "guest_Hirshfeld_moment_muB": 0.0, "segregation_energy_eV": -0.19}}, {"form": "in place of Ir, 1.1 Å from the plane", "such_places_per_nm2": 2.93, "r²SCAN": {"site_without_the_guest": {"neighbours": "2 Ti at a mean 2.67 Å, 9 Ir at a mean 2.74 Å and 2 N at a mean 3.75 Å", "Voronoi_volume_A3": 14.7}, "guest_to_neighbours_A": {"Ti": [2.53, 2.83], "Ir": [2.69, 2.7, 2.73, 2.76, 2.77, 2.78, 2.82, 2.83, 2.84], "N": [3.37, 4.04]}, "guest_Voronoi_volume_A3": 15.1, "largest_move_of_the_host_A": 0.04, "guest_Bader_charge_e": -0.35, "guest_Hirshfeld_moment_muB": 0.0, "segregation_energy_eV": -0.18}}, {"form": "in place of Ir, 3.4 Å from the plane (the tightest site)", "such_places_per_nm2": 0.98, "r²SCAN": {"site_without_the_guest": {"neighbours": "12 Ir at a mean 2.71 Å", "Voronoi_volume_A3": 14.0}, "guest_to_neighbours_A": {"Ir": [2.68, 2.68, 2.69, 2.7, 2.7, 2.7, 2.75, 2.75, 2.75, 2.77, 2.77, 2.77]}, "guest_Voronoi_volume_A3": 14.3, "largest_move_of_the_host_A": 0.04, "guest_Bader_charge_e": 0.04, "guest_Hirshfeld_moment_muB": 0.0, "segregation_energy_eV": -0.15}}], "lowest_form": {"segregation_energy_eV": {"r²SCAN": -0.25, "PBEsol": -0.29, "RPBE": -0.25}, "agreement": "The methods agree on the sign. In r²SCAN, PBEsol and RPBE the interface binds the guest. They span 0.04 eV, or 14% of the largest."}, "cohesion": {"method": "The cell is parted between its two materials by 13 Å of vacuum, with a dipole correction, and relaxed. The change in the work of separation is the guest's energy on the faces less that in its lowest form at the interface (Rice and Wang's measure), so a positive one strengthens it and a negative one embrittles it. This is ideal brittle parting, with no plasticity, and it matters only as far as the guest gathers there. r²SCAN relaxed 3 of the potential's forms on the faces. The two materials stay joined at the cell's second interface.", "lab_check": "This sort missed its lab check, of the sign of a guest's effect on adhesion. With the guest in the lowest form that counted on either face, r²SCAN (in some cases r²SCAN+rVV10) had the right sign in 12 of 13 cases where it lowers a measured adhesion, and in 6 of 11 where it raises one (3 of 11 before we found values on oxides' faces unsound, and stopped counting them). With the guest kept on the wire's face those were 9 of 13 and 9 of 11. Most of the measurements are loose, and a bare face can be far more reactive than a real one.", "doubts": ["Some of these results are doubtful; see the notes after them."], "with_the_guest_on_the_face_of_the_wire": {"form": "in place of Ir, 0.2 Å beyond the outermost plane of the face of Ir", "r²SCAN": {"site_without_the_guest": {"neighbours": "9 Ir at a mean 2.71 Å"}, "guest_to_neighbours_A": {"Ir": [2.76, 2.76, 2.76, 2.76, 2.76, 2.76, 2.8, 2.8, 2.81]}, "largest_move_of_the_host_A": 0.04, "guest_Bader_charge_e": 0.01, "guest_Hirshfeld_moment_muB": 0.0, "change_in_work_function_eV": -0.02, "segregation_energy_eV": -0.56}, "PBEsol": {"guest_Hirshfeld_moment_muB": 0.0}, "RPBE": {"guest_Hirshfeld_moment_muB": 0.0}, "change_in_work_of_separation_eV_per_guest": {"r²SCAN": -0.31, "PBEsol": -0.25, "RPBE": -0.32}}, "with_the_guest_on_the_face_of_the_other_material": {"form": "added, 1.9 Å beyond the outermost plane of the face of TiN", "r²SCAN": {"guest_to_neighbours_A": {"Ti": [2.56, 2.56, 2.56], "N": [3.47, 3.48, 3.48]}, "largest_move_of_the_host_A": 0.02, "guest_Bader_charge_e": -1.03, "guest_Hirshfeld_moment_muB": 0.22, "change_in_work_function_eV": -0.2}, "PBEsol": {"guest_Hirshfeld_moment_muB": 0.09}, "RPBE": {"guest_Hirshfeld_moment_muB": 0.17}}, "notes_on_the_results": {"doubts": ["In r²SCAN, PBEsol and RPBE, on the faces, the cell without the guest is magnetic, and the guest can change its moments.", "The clean Ir parts more easily within itself, so this isn't where the joint would break, and its own atoms may also gain by staying on the other face."]}}, "structure": {"about": "The lowest form at the interface, relaxed in r²SCAN, in Å, from the guest outwards. The interface is normal to z.", "cell": [[10.875, 0.0, 0.0], [-5.437, 9.418, 0.0], [5.437, -3.139, 22.777]], "atoms": "Pd 0.00 0.00 0.00; Ti 0.47 0.43 2.30; Ir -2.69 0.14 -0.03; Ir 0.04 -1.55 -2.22; Ir -1.23 2.41 -0.05; Ir -1.40 -2.32 0.08; Ir 1.40 -2.35 0.09; Ir -1.31 0.85 -2.25; Ir 2.76 0.02 0.08; Ir 1.44 0.81 -2.23; Ir 1.47 2.35 0.06; Ti -0.40 -2.56 2.27; Ti -2.54 -0.51 2.28; N -0.83 -0.85 3.38; Ir -2.69 -1.48 -2.20; Ti 2.51 -1.79 2.27; Ir 2.77 -1.53 -2.18; Ti -1.84 2.55 2.27; Ir 0.11 3.19 -2.21; N -0.08 2.07 3.39; N 2.06 -0.12 3.45; Ti 3.33 1.11 2.27; Ti 1.18 3.31 2.27; Ir -4.04 -2.21 0.09; Ir 0.03 -4.62 0.14; Ir -1.32 -3.87 -2.18; Ir -1.30 -0.73 -4.42; Ir 1.44 -3.86 -2.18; Ir -3.96 2.49 0.08; Ir 1.42 -0.75 -4.41; Ir -4.04 0.88 -2.22; N -2.99 1.26 3.40; Ir 0.07 1.62 -4.42; Ir -2.62 3.23 -2.22; Ir 4.14 -2.30 0.13; Ir 4.14 0.83 -2.18; N 1.25 -3.03 3.46; Ir 2.80 3.18 -2.18; Ti -1.30 0.83 4.59; Ti 0.80 -1.34 4.62; Ti 1.62 1.58 4.64; N 2.86 2.79 3.43; N -1.69 -3.75 3.43; Ir 0.06 -3.09 -4.41; Ir -5.39 0.12 0.08; Ir -2.65 -4.69 0.13; N -3.81 -1.61 3.45; Ir -2.66 1.64 -4.42; Ir 2.78 1.62 -4.41; Ti 1.58 -4.72 2.26; Ir 2.85 -4.66 0.08; Ti -4.69 1.74 2.27; Ti -2.12 -2.07 4.63; N -2.16 4.22 3.44; N 4.13 -2.31 3.48; N 0.37 0.35 5.85; Ti -0.47 3.73 4.62; Ti 5.39 -1.16 2.27; Ti 3.70 -0.62 4.64; Ir -2.66 -3.08 -4.41; Ir -4.03 -0.72 -4.41; Ir 2.79 -3.09 -4.40; N 4.95 0.56 3.45; Ir 4.13 -0.73 -4.40; Ir 4.16 -3.85 -2.20; Ir -1.28 3.99 -4.41; Ir 5.48 -1.50 -2.20; Ir 1.44 3.99 -4.41; Ti -4.24 0.09 4.62; Ti -0.03 -4.25 4.65; N -2.55 -0.38 5.85; N -0.45 -2.55 5.87; Ti 4.50 -3.97 2.27; Ti -3.41 2.99 4.63; Ti 2.89 -3.52 4.64; N -1.72 2.52 5.85; Ir 0.07 0.04 -6.61; Ir -5.36 3.22 -2.18; N 2.47 -1.83 5.89; N 1.20 3.26 5.87; N 3.29 1.08 5.88; Ti 4.54 2.28 4.65; N -5.08 3.46 3.43; Ir -2.67 0.06 -6.61; Ir -6.71 2.43 0.13; Ir -1.32 -2.31 -6.62; Ir -5.38 1.64 -4.41; Ir 1.42 -2.30 -6.63; Ir -1.29 2.42 -6.62; Ir -4.01 3.99 -4.41; Ir 2.79 0.04 -6.63; Ir 1.44 2.40 -6.62; Ti -0.87 -0.85 7.11; Ir 5.56 -4.67 0.09; Ti -0.05 2.05 7.11; Ti 2.03 -0.14 7.12; Ir 5.51 -3.07 -4.40; N -4.66 1.79 5.87; N 1.63 -4.73 5.88; Ti -2.98 1.31 7.10; Ti 1.21 -3.05 7.11; Ti 5.81 -2.78 4.64; N 5.38 -1.10 5.89; Ir -4.03 -2.30 -6.62; Ir -4.01 2.43 -6.62; N -1.30 -5.44 5.87; Ti 2.87 2.78 7.09; Ti -6.73 3.97 2.29; Ir 4.14 -2.30 -6.63; Ir 6.85 -3.85 -2.18; Ir 0.07 4.76 -6.63; Ti -1.70 -3.75 7.09; N 6.21 -4.45 3.45; N -1.30 0.84 8.26; N 0.77 -1.35 8.30; N 4.56 -3.99 5.89; Ti 7.50 -3.32 2.26; Ir -5.38 0.06 -6.63; Ti 4.14 -2.30 7.16; N 1.59 1.56 8.29; Ir -2.65 4.78 -6.63; Ti 4.96 0.60 7.11; N -2.12 -2.03 8.29; Ir -1.30 0.84 -8.78; Ir 0.02 -1.54 -8.82; Ir 1.44 0.80 -8.82; Ir -6.73 3.98 -4.41; N 3.67 -0.63 8.35; Ir -2.70 -1.52 -8.82; N -0.02 -4.26 8.32; Ir 0.10 3.17 -8.82; Ti -5.07 3.47 7.10; Ir 2.77 -1.54 -8.85; Ti 3.31 -5.21 7.12; N -3.37 2.98 8.29; Ti 0.32 0.33 9.47; N 2.92 -3.55 8.35; Ir -4.02 0.89 -8.82; N 4.52 2.28 8.32; Ir -6.73 2.41 -6.62; Ir -2.64 3.23 -8.82; Ir -5.38 4.77 -6.63; Ti -2.55 -0.31 9.47; Ti -0.49 -2.58 9.48; Ti -1.67 2.50 9.47; Ti 2.36 -1.91 9.47; N 7.49 -3.26 5.88; Ti 3.23 1.09 9.47; Ti 1.26 3.24 9.48; Ti 7.07 -1.57 7.12; Ti 7.90 -4.95 4.65; Ti 6.24 -4.47 7.11; Ir -5.39 -1.50 -8.86; Ir -1.27 5.55 -8.86; N 5.82 -2.73 8.35; N 6.65 0.14 8.30; Ti -4.66 1.85 9.48; Ti 1.66 -4.78 9.47; Ir -5.38 3.22 -8.84; Ti 5.37 -0.96 9.47; Ir -1.37 -0.70 -10.98; Ir 0.07 1.55 -10.98; Ir -6.73 0.85 -8.85; Ir -4.03 5.55 -8.85; Ir 1.37 -0.81 -11.11; N 5.00 -5.70 8.30; Ti 4.69 -4.04 9.47; Ir -2.60 1.67 -10.98; Ir -8.10 4.76 -6.63; Ir -0.01 -3.07 -11.12; Ir -4.06 -0.65 -11.11; Ir -2.72 -3.07 -11.12; Ir -1.21 3.97 -11.11; Ir 2.81 -3.10 -11.17; Ir -8.07 3.18 -8.84; Ir -6.76 5.54 -8.84; Ir -5.33 1.68 -11.12; Ir -3.97 4.02 -11.12; N 7.91 -4.93 8.32; Ti 7.52 -3.21 9.47; Ir -5.38 -3.05 -11.17; Ir -6.77 -0.75 -11.17; Ir -6.74 3.98 -11.16; Ir -8.08 1.56 -11.12; Ir -9.45 5.54 -8.85; Ti 9.58 -5.44 9.46; Ir -9.43 3.90 -11.12"}, "run_times": ["relaxations with the learned potential PET-MAD, which propose the guest's sites, 3 runs (108 to 187 atoms): 82 to 158 s each on 16 vCPUs (Intel Xeon).", "r²SCAN relaxation, 3 runs (108 to 109 atoms): 135 to 402 s each on 8 vCPUs (AMD EPYC, Intel Xeon).", "r²SCAN single point, with a search for lower electronic states, in the DFT code, 2 runs (108 atoms): 302 to 689 s each on 16 vCPUs (AMD EPYC, AMD EPYC 9755).", "PBEsol stresses of the perfect crystal, for its lattice, in the DFT code (1 atoms): 5 s on 16 vCPUs (AMD EPYC).", "PBEsol single point, with a search for lower electronic states, in the DFT code (108 atoms): 445 s on 16 vCPUs (Intel Xeon).", "PBEsol single point, with a search for lower electronic states, in the DFT code, 3 runs (108 to 187 atoms): 21 to 77 s each on one H200.", "RPBE stresses of the perfect crystal, for its lattice, in the DFT code (1 atoms): 5 s on 16 vCPUs (AMD EPYC).", "RPBE single point, with a search for lower electronic states, in the DFT code (108 atoms): 133 s on 16 vCPUs (AMD EPYC).", "RPBE single point, with a search for lower electronic states, in the DFT code, 3 runs (108 to 187 atoms): 22 to 76 s each on one H200.", "r²SCAN relaxation, 2 runs (187 atoms): 16 to 57 s each on one H200.", "r²SCAN relaxation, 10 runs (187 atoms): 255 to 717 s each on 16 vCPUs (AMD EPYC, AMD EPYC 9755, Intel Xeon, Intel Xeon Platinum 8488C).", "r²SCAN relaxation, 5 runs (187 to 188 atoms): 15 to 71 s each on one H100.", "r²SCAN single point, with a search for lower electronic states, in the DFT code (187 atoms): 132 s on one H200.", "r²SCAN single point, with a search for lower electronic states, in the DFT code, 11 runs (187 to 188 atoms): 86 to 178 s each on one H100.", "PBEsol single point, with a search for lower electronic states, in the DFT code, 3 runs (187 to 188 atoms): 45 to 63 s each on one H100.", "RPBE single point, with a search for lower electronic states, in the DFT code, 3 runs (187 to 188 atoms): 44 to 67 s each on one H100."]}